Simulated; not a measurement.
{"formula": "LiYbS2", "space_group": "R-3m", "property": "orbital make-up of the electronic states", "method": {"name": "r²SCAN, with Löwdin's projections of the states", "program": "our DFT code", "known_error": "In our tests on 61 crystals, our DFT code and VASP agreed within 0.05 eV on a centre and 1 point on a share nine times in ten, but another choice of orbitals often changes a share by 10 to 60% of itself, and typically moves a centre by 0.1 eV, or by 0.3 for an early metal's d and 0.7 for a metal's p."}, "notes": ["Our DFT code projects the states on free atoms' orbitals, made orthogonal by Löwdin's method, and our own script averages over energy, so counts and shares are approximate.", "A shell's centre is the mean energy of the middle 80% of its filled states, over all its element's atoms, and its marks are the means around their 10% and 90% points. Its count includes its share of the bonds, so a formally empty shell has one too.", "Energies are from the Fermi level, and states are counted down to −12 eV, or −17 for Yb 5d and S 3p. A shell may have gaps between its marks, so its centre is a mean and needn't be a level. Weight in a distant band can pull a mark far out, and the centre too.", "Densities of states are of both spins, and are converged to about 5%, except beside narrow peaks and in dips. Those at the Fermi level are averaged over about 0.1 eV, so beside a steep edge they take in its tail.", "The rest of the states lies in shells that aren't named, such as most elements' outer s, or in no orbital, as between the atoms. Most metals' empty p shells aren't projected on, so their neighbours' counts and shares take in part of that weight.", "The d shell of Yb is wide enough to take in part of the neighbours' states, so its weight in the filled states and at the Fermi level can be too high.", "These states are calculated without spin–orbit coupling, which would split Yb 4f.", "The remaining notes are on the crystal's structure and ground state.", "r²SCAN binds trivalent Yb too weakly, by about 0.6 eV for each Yb atom beyond its usual error, and divalent YbCl₂ by 0.4, in our tests against measurement. It also puts Yb's filled 4f levels too high, which narrows the gap of a compound of divalent Yb or closes it.", "r²SCAN can give a metal moments that are too large, or that the real one lacks, and can choose the wrong order."], "caution": "The crystal's structure or ground state is in some doubt; see the notes after the results.", "structure": {"cell": {"a": 3.878, "c": 18.126}, "sites": [["Li", "3a", 0, 0, 0], ["Yb", "3b", 0, 0, 0.5], ["S", "6c", 0, 0, 0.2491]], "relaxed_in": "r²SCAN", "starting_structure": "a calculated one from the Materials Project"}, "values": {"filled_shells": {"Yb 5d": {"electrons_per_atom": 2.0, "centre_eV": null, "lower_mark_eV": null, "upper_mark_eV": -1.3}, "Yb 4f": {"electrons_per_atom": 13.2, "centre_eV": -1.7, "lower_mark_eV": -2.5, "upper_mark_eV": -0.9}, "S 3p": {"electrons_per_atom": 4.8, "centre_eV": -1.91, "lower_mark_eV": -3.3, "upper_mark_eV": -0.7}}, "states_at_the_fermi_level_per_eV_per_atom": 0.44, "mean_states_per_eV_per_atom_in_ranges_from_the_fermi_level": {"−1.5 to 0 eV": 1.3, "−0.3 to 0 eV": 0.22, "0 to 0.3 eV": 0.73, "0 to 1.5 eV": 0.16}, "shares_at_the_fermi_level_percent": {"Yb 4f": 76, "S 3p": 23, "Yb 5d": 1, "the rest": 1}, "states_at_the_fermi_level_per_eV_per_atom_of_its_element": {"Yb 5d": 0.011, "Yb 4f": 1.32, "S 3p": 0.2}}, "ground_state": {"method": "r²SCAN", "program": "our DFT code", "energy_above_hull_meV_per_atom": 36, "magnetic_order": "antiferromagnetic"}, "notes_on_the_results": {"notes": ["Part of Yb 5d lies far down, among the s bands, which pull its lower mark down to −11.7 eV, and can pull its centre too, which comes out at −4.42 eV, so neither is given as a value.", "Within 1.5 eV of the Fermi level the density of states, per eV and atom and averaged over about 0.1 eV, is highest (3.06) at −1.00 eV. It stays above half of that from −1.28 to −0.73 eV. Within 1.5 eV of the Fermi level it is lowest (0.000) at the upper end of that range.", "The remaining notes are on the crystal's structure and ground state.", "With an open 4f shell on Yb, the crystal may really have a gap: in our tests r²SCAN left none in NaYbS₂, to which HSE06 gave 2.2 eV."]}, "run_times": {"this_property": ["Our DFT code, r²SCAN single point with density of states (8 atoms, 600 k-points, 3,240-point k-mesh for the density of states, spin-polarised): 67 s on 16 vCPUs (AMD EPYC)."]}}